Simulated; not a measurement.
{"formula": "MgCr6Ge6", "space_group": "Amm2", "property": "plasma frequency and Fermi velocity", "method": {"name": "r²SCAN", "program": "The DFT code and BoltzTraP2 26.3.1", "known_error": "In our tests on 28 metals, its plasma frequencies missed the measured ones by 13% in the median and were mostly too high, most of all in the magnets Fe and FeSn, at 1.7 and 2.6 times the measured."}, "notes": ["BoltzTraP2 interpolated the bands from 236 irreducible k-points. The sums over the Fermi surface are at 300 K, without spin–orbit coupling. The plasma frequency is Drude's, unscreened. All electrons are taken to have one mean free path λ, which isn't calculated. Correlations that make electrons heavier are left out.", "These are the figures of the magnetic order that is given, and can change much with that order.", "The remaining notes are on the crystal's structure and ground state.", "r²SCAN puts the magnetic metals Cr, Fe and Co too low in energy beside many of their compounds, so one that has been made can seem unstable, most of all where that element is among its competing phases.", "r²SCAN can give a metal moments that are too large, or that the real one lacks, and can choose the wrong order.", "r²SCAN's large moments on Cr made several metals' volumes over 5% too large in our tests."], "caution": "The crystal's structure or ground state is in some doubt; see the notes after the results.", "structure": {"cell": {"a": 8.219, "b": 9.368, "c": 5.211}, "sites": [["Mg", "2a", 0, 0, 0], ["Cr", "4c", 0.2505, 0, 0.4716], ["Cr", "8f", 0.2505, 0.243, 0.2538], ["Ge", "4c", 0.338, 0, 0.973], ["Ge", "4d", 0, 0.1643, 0.5048], ["Ge", "4e", 0.5, 0.1648, 0.5098]], "relaxed_in": "r²SCAN", "starting_structure": "a guess, made by putting other elements into another crystal's structure, and relaxing or resizing it with learned potentials"}, "values": {"plasma_frequency_eV": 1.57, "rms_fermi_velocity_1e5_m_per_s": 2.47, "resistivity_times_mean_free_path_1e-16_ohm_m2": 51.5, "lowest_plasma_frequency_eV": 0.96, "highest_plasma_frequency_eV": 2.18, "resistivity_times_mean_free_path_along_best_axis_1e-16_ohm_m2": 28.6, "resistivity_times_mean_free_path_along_worst_axis_1e-16_ohm_m2": 111}, "ground_state": {"method": "r²SCAN", "program": "dft", "energy_above_hull_meV_per_atom": 13, "magnetic_order": "antiferromagnetic"}, "notes_on_the_results": {"notes": ["The plasma frequency is 2.18 eV along a, 1.29 along b and 0.96 along c, with a root mean square of 1.57. On their own k-mesh, these sums have 0.24 states per eV and atom at the Fermi level.", "The resistivity times λ is 28.6 × 10⁻¹⁶ Ω m² along a, 70.4 along b and 111 along c, with a harmonic mean of 51.5.", "The remaining notes are on the crystal's structure and ground state.", "The crystal's relaxation began in space group P6/mmm with 13 atoms in the primitive cell, and didn't keep that symmetry.", "A non-collinear magnetic order, of which none was calculated, is likely to be lower."]}, "run_times": {"this_property": ["r²SCAN single point with band energies, 5 runs (26 atoms, 224 k-points, spin-polarised): from 70 s (bands at 45 k-points) to 5.6 min (bands at 320 k-points) on 16 vCPUs (AMD EPYC), summing to 14 min.", "BoltzTraP2, band interpolation and Boltzmann transport, 3 runs (26 atoms, 16 bands): from 5 s (45 irreducible k-points) to 6 s (105 irreducible k-points) on 4 vCPUs (AMD EPYC), summing to 16 s.", "Together these used 3.8 vCPU-hours."]}}